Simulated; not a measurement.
{"material": "amorphous SiO₂/largely crystalline HfO₂ with an oxide layer of 50% Mo and 50% Ti", "family": "dipole layers between amorphous silica and largely crystalline hafnia", "design": {"dopant": "Mo", "codopant": "Ti", "share": 50}, "added_cations_1e14_per_cm2": {"Mo": 3.63, "Ti": 3.63}, "method": "Learned potentials made this structure. NEP89 quenched the two films, and PET-MAD relaxed them, and then, with every mass set to 25 u, melted the middle of the stack at 5000 K, held it at 3200 K for 4.5 ps, cooled it to 1400 K in 9 ps and then to 100 K, and relaxed it. r²SCAN at 500 eV (PAW, Γ point, dipole correction) then relaxed it for up to 12 steps, towards 0.12 eV/Å. Atoms tagged 0 stayed where the potentials put them, and those tagged 2 moved as one body. The undoped stacks' and crystalline oxides' values were calculated beforehand in the DFT code, with the same PAW files. A threshold shift is the vacuum step of a blank, which is the same stack with a layer of HfO₂, less this stack's.", "check_against_measurements": "This method missed its check: for six elements, differences between mean shifts were 0.32 V off, where 0.25 was allowed and predicting no change gives 0.44. That supports a large change's direction, and not its size. The other quantities are unchecked. No measured shift was compared for Mo. Measured with Ti alone, in other stacks: about +0.25 V for 1 nm of its oxide (Maeng et al., Applied Physics Letters 96, 082905, 2010).", "limits": "There is no silicon channel, gate metal or fixed charge, and the layer was put at the interface by hand. The potentials have no explicit long-range electrostatics. PET-MAD's energies favour large dipoles more than r²SCAN's do, so it probably exaggerates differences between layers. The slab's free faces can set its gap. The melt's height is fixed by an assumed volume for each oxide, which the added thickness mostly repeats.", "note": "This is one small glass. Its step scatters from glass to glass by 0.6 to 1.2 V, depending on the layer, so only the mean of many is a prediction. A state's shares are as the DFT code divides it among the atoms, and another division would give other shares.", "zero_of_the_shifts": "The blank only adds HfO₂ to HfO₂, which should shift nothing, yet its vacuum step lies 0.26 ± 0.05 V from that of the stack with no layer, for an unknown cause. So the zero of these shifts is unsure by about that much, and those from the blank were mostly more negative than the measured ones.", "threshold_shift_of_all_cells_V": {"mean": -0.268, "standard_error": 0.067, "cells": 127, "mean_from_the_stack_with_no_layer": -0.002}, "r2SCAN": {"vacuum_step_hafnia_less_silica_eV": -0.333, "slab_gap_eV": 1.66, "highest_filled_state_shares": {"O": 0.95, "Si": 0.0, "Hf": 0.05, "Mo": 0.0, "Ti": 0.0}, "lowest_empty_state_shares": {"O": 0.35, "Si": 0.0, "Hf": 0.02, "Mo": 0.59, "Ti": 0.04}, "threshold_shift_V": -0.957, "largest_force_left_eV_per_angstrom": 0.089, "dopants": {"Mo": {"effective_coordination_number": 3.87, "oxygen_bond_angstrom": 1.774, "share_of_its_oxygens_on_Si": 0.19, "share_of_its_oxygens_on_Hf": 0.25}, "Ti": {"effective_coordination_number": 4.13, "oxygen_bond_angstrom": 1.861, "share_of_its_oxygens_on_Si": 0.06, "share_of_its_oxygens_on_Hf": 0.69}}, "Si_O_Si_bridges": 45, "oxygens_on_one_Si": 6, "O_O_bonds": 0}, "structure_from_the_learned_potentials": {"cell_angstrom": [10.5, 10.5, 30.0], "elements": "O O O Si O Si Si Si Si O O O Si O O Si O O Si O Si O O Si O Si O Si O Si O O O O O Si O O Si O Si O O O O O O Si O O O O O O O Si O Si Si Si Si O Si O O O O O Si O O O O Hf O Hf Hf O O O O O O O O O Hf Hf O O O Hf O Hf O O O O Hf O Hf O O O Hf O Hf Hf O O O O Hf Hf Hf O Hf Hf O Hf O O O Hf Hf Hf O O O Hf O Hf O O O O O O O O Hf O O O O O Mo O O O Ti O O Mo O O O Mo Ti O Ti O O O O O O Ti O O Mo O", "tags": "1010011110010111110000110000100011111101010100100001000111101011010101002212212212222111212111222221221121112122122111121111221212211121211112221111111111111111111111111111", "positions_angstrom": [[3.169, 5.651, 9.937], [8.64, 5.703, 7.656], [2.06, 9.733, 9.218], [5.654, 4.928, 6.846], [6.681, 10.021, 8.955], [5.372, 0.378, 8.757], [2.174, 3.538, 11.856], [3.266, 6.869, 10.994], [1.815, 4.935, 9.364], [6.353, 4.644, 8.292], [8.553, 8.902, 7.537], [1.341, 2.268, 12.432], [1.719, 0.686, 8.637], [4.513, 9.088, 13.001], [9.128, 7.448, 12.01], [8.942, 0.25, 11.253], [4.402, 9.722, 8.143], [10.385, 0.169, 11.951], [2.967, 1.622, 6.068], [2.766, 3.223, 5.756], [8.082, 9.222, 9.035], [2.188, 3.916, 8.125], [7.661, 8.0, 10.073], [1.274, 0.894, 11.574], [8.873, 7.211, 5.508], [7.969, 4.474, 8.502], [9.904, 9.843, 5.496], [2.728, 4.519, 6.71], [8.467, 1.786, 11.16], [0.227, 0.651, 6.037], [0.451, 7.987, 6.878], [4.494, 1.259, 5.574], [4.821, 0.967, 10.159], [9.178, 10.151, 9.763], [8.187, 4.239, 10.081], [3.319, 8.803, 8.893], [1.34, 1.44, 10.02], [6.534, 7.556, 12.663], [8.563, 2.838, 6.114], [2.478, 10.42, 11.997], [8.208, 5.837, 6.085], [7.094, 3.831, 18.589], [2.876, 1.287, 7.662], [4.59, 1.202, 12.789], [8.455, 3.114, 7.728], [5.592, 3.574, 5.98], [2.448, 4.463, 13.145], [9.53, 8.482, 6.324], [0.432, 0.506, 7.653], [6.58, 5.996, 6.038], [1.726, 0.815, 5.375], [3.894, 8.166, 10.259], [4.114, 5.325, 6.972], [0.811, 6.047, 8.664], [7.326, 1.817, 5.699], [7.687, 8.178, 11.712], [0.921, 1.078, 16.628], [3.62, 10.418, 13.173], [4.977, 7.569, 13.255], [1.43, 6.865, 7.412], [4.798, 2.018, 11.398], [1.761, 5.754, 6.261], [7.727, 3.21, 11.252], [1.229, 4.216, 10.688], [8.563, 4.352, 5.429], [4.533, 7.082, 14.752], [5.712, 1.647, 7.813], [4.202, 6.548, 12.246], [5.797, 2.002, 6.242], [4.412, 6.736, 18.996], [2.737, 7.598, 8.042], [9.898, 2.016, 5.733], [8.384, 3.174, 22.811], [9.858, 10.174, 24.196], [7.191, 8.388, 20.984], [9.859, 3.174, 24.196], [2.02, 8.423, 23.093], [7.096, 4.893, 20.959], [0.653, 4.922, 24.563], [3.133, 6.673, 22.808], [7.32, 6.627, 19.054], [5.854, 6.675, 22.614], [8.712, 1.425, 24.624], [3.461, 4.924, 24.622], [8.382, 6.677, 22.812], [5.593, 3.237, 16.172], [5.871, 3.371, 20.439], [0.859, 10.287, 20.329], [0.653, 8.424, 24.566], [1.599, 3.544, 18.47], [5.853, 10.174, 22.615], [5.895, 10.019, 20.539], [4.377, 3.2, 18.861], [5.814, 6.637, 20.5], [0.607, 3.173, 22.608], [5.901, 1.423, 24.571], [3.135, 3.174, 22.808], [8.713, 8.426, 24.625], [4.607, 3.172, 24.198], [1.946, 8.644, 20.888], [7.27, 1.425, 23.1], [3.46, 1.424, 24.621], [1.571, 5.8, 15.848], [10.391, 3.367, 14.773], [7.272, 4.925, 23.098], [2.964, 10.41, 14.629], [3.249, 8.454, 19.372], [8.444, 8.414, 19.302], [0.604, 10.172, 22.609], [3.775, 5.025, 17.112], [0.605, 6.674, 22.609], [8.714, 4.926, 24.623], [3.323, 6.858, 16.359], [7.268, 8.425, 23.101], [2.022, 4.922, 23.093], [1.782, 1.471, 21.008], [3.212, 4.995, 19.185], [0.341, 6.908, 17.404], [3.935, 1.064, 16.907], [4.604, 10.173, 24.199], [0.029, 1.584, 19.166], [2.072, 6.747, 18.421], [1.964, 4.752, 20.818], [5.389, 10.18, 17.383], [2.021, 1.424, 23.092], [9.858, 6.674, 24.196], [9.897, 6.915, 19.321], [5.902, 4.923, 24.568], [4.421, 10.264, 19.228], [4.605, 6.672, 24.198], [5.856, 3.173, 22.614], [2.272, 10.136, 16.494], [1.812, 9.792, 18.578], [4.594, 4.934, 20.712], [3.46, 8.424, 24.62], [9.563, 4.084, 20.044], [0.652, 1.425, 24.564], [6.546, 1.465, 20.813], [9.518, 9.733, 20.185], [9.299, 8.43, 17.308], [0.778, 3.201, 20.462], [3.132, 10.174, 22.808], [8.381, 10.175, 22.812], [5.9, 8.424, 24.573], [0.186, 5.654, 13.546], [9.62, 5.289, 17.446], [8.365, 8.863, 15.703], [4.672, 8.37, 20.851], [9.197, 10.109, 14.93], [6.608, 9.329, 15.954], [0.32, 2.386, 17.619], [6.708, 1.338, 17.466], [7.867, 9.784, 12.008], [8.64, 3.472, 14.341], [0.722, 8.351, 13.787], [1.706, 7.14, 11.481], [7.752, 4.405, 15.54], [0.299, 7.159, 12.699], [3.934, 3.038, 16.942], [6.149, 2.929, 11.381], [8.809, 5.383, 19.077], [2.543, 3.208, 15.7], [6.841, 9.566, 18.724], [3.942, 8.737, 17.148], [8.993, 2.618, 16.974], [1.594, 8.224, 16.298], [3.561, 3.039, 11.186], [1.529, 4.342, 14.734], [7.911, 1.957, 14.516], [8.271, 3.98, 12.606], [7.222, 2.949, 17.058], [8.543, 7.442, 14.771]]}, "structure_after_r2SCAN": {"cell_angstrom": [10.5, 10.5, 30.0], "elements": "O O O Si O Si Si Si Si O O O Si O O Si O O Si O Si O O Si O Si O Si O Si O O O O O Si O O Si O Si O O O O O O Si O O O O O O O Si O Si Si Si Si O Si O O O O O Si O O O O Hf O Hf Hf O O O O O O O O O Hf Hf O O O Hf O Hf O O O O Hf O Hf O O O Hf O Hf Hf O O O O Hf Hf Hf O Hf Hf O Hf O O O Hf Hf Hf O O O Hf O Hf O O O O O O O O Hf O O O O O Mo O O O Ti O O Mo O O O Mo Ti O Ti O O O O O O Ti O O Mo O", "tags": "1010011110010111110000110000100011111101010100100001000111101011010101002212212212222111212111222221221121112122122111121111221212211121211112221111111111111111111111111111", "positions_angstrom": [[3.186, 5.676, 9.966], [8.64, 5.703, 7.656], [1.994, 9.715, 9.217], [5.654, 4.928, 6.846], [6.681, 10.021, 8.955], [5.391, 0.408, 8.796], [2.322, 3.591, 11.836], [3.304, 6.863, 11.066], [1.837, 4.951, 9.37], [6.353, 4.644, 8.292], [8.553, 8.902, 7.537], [1.521, 2.31, 12.435], [1.719, 0.686, 8.637], [4.816, 9.191, 12.838], [9.42, 7.541, 11.906], [9.106, 0.288, 11.217], [4.368, 9.766, 8.246], [10.574, 0.168, 11.873], [2.967, 1.622, 6.068], [2.766, 3.223, 5.756], [8.082, 9.222, 9.035], [2.188, 3.916, 8.125], [7.762, 8.001, 10.07], [1.462, 0.936, 11.577], [8.873, 7.211, 5.508], [7.969, 4.474, 8.502], [9.904, 9.843, 5.496], [2.728, 4.519, 6.71], [8.644, 1.829, 11.179], [0.227, 0.651, 6.037], [0.451, 7.987, 6.878], [4.494, 1.259, 5.574], [4.982, 1.088, 10.192], [9.191, 10.192, 9.713], [8.293, 4.276, 10.06], [3.277, 8.804, 8.93], [1.474, 1.48, 10.019], [6.805, 7.537, 12.598], [8.563, 2.838, 6.114], [2.706, 10.513, 12.005], [8.208, 5.837, 6.085], [7.945, 4.216, 18.585], [2.876, 1.287, 7.662], [4.857, 1.326, 12.772], [8.455, 3.114, 7.728], [5.592, 3.574, 5.98], [2.628, 4.604, 13.048], [9.53, 8.482, 6.324], [0.432, 0.506, 7.653], [6.58, 5.996, 6.038], [1.726, 0.815, 5.375], [3.825, 8.189, 10.304], [4.114, 5.325, 6.972], [0.811, 6.047, 8.664], [7.326, 1.817, 5.699], [7.945, 8.206, 11.688], [1.717, 1.43, 16.712], [3.929, 10.516, 13.102], [5.26, 7.67, 13.133], [1.43, 6.865, 7.412], [5.013, 2.166, 11.403], [1.761, 5.754, 6.261], [7.968, 3.286, 11.309], [1.301, 4.194, 10.69], [8.563, 4.352, 5.429], [5.009, 7.281, 14.679], [5.712, 1.647, 7.813], [4.375, 6.632, 12.235], [5.797, 2.002, 6.242], [5.276, 7.082, 19.006], [2.737, 7.598, 8.042], [9.898, 2.016, 5.733], [9.381, 3.563, 22.798], [10.855, 10.562, 24.183], [8.13, 8.788, 20.958], [10.857, 3.562, 24.183], [3.018, 8.812, 23.08], [8.068, 5.268, 20.922], [1.651, 5.31, 24.55], [4.131, 7.062, 22.795], [8.158, 6.994, 19.038], [6.852, 7.064, 22.601], [9.71, 1.814, 24.611], [4.459, 5.312, 24.609], [9.379, 7.065, 22.799], [6.402, 3.624, 16.156], [6.821, 3.742, 20.431], [1.769, 10.658, 20.367], [1.65, 8.813, 24.553], [2.459, 3.878, 18.476], [6.851, 10.562, 22.602], [6.816, 10.403, 20.512], [5.256, 3.55, 18.81], [6.708, 7.009, 20.498], [1.604, 3.562, 22.595], [6.899, 1.812, 24.558], [4.133, 3.562, 22.794], [9.71, 8.814, 24.612], [5.605, 3.561, 24.185], [2.885, 9.018, 20.901], [8.268, 1.814, 23.087], [4.458, 1.813, 24.608], [2.244, 6.094, 15.864], [11.094, 3.482, 14.824], [8.27, 5.313, 23.085], [3.421, 10.555, 14.605], [4.143, 8.811, 19.379], [9.297, 8.771, 19.252], [1.602, 10.561, 22.596], [4.531, 5.345, 17.089], [1.602, 7.063, 22.596], [9.711, 5.315, 24.61], [4.004, 7.184, 16.391], [8.266, 8.814, 23.088], [3.02, 5.311, 23.08], [2.758, 1.847, 20.989], [4.114, 5.34, 19.187], [1.132, 7.176, 17.445], [4.726, 1.381, 16.83], [5.602, 10.562, 24.186], [0.883, 1.945, 19.275], [2.913, 7.056, 18.418], [2.912, 5.117, 20.816], [6.19, 10.536, 17.36], [3.019, 1.813, 23.079], [10.855, 7.063, 24.182], [10.725, 7.252, 19.32], [6.899, 5.312, 24.555], [5.307, 10.632, 19.208], [5.602, 7.061, 24.185], [6.854, 3.562, 22.601], [3.043, 10.47, 16.549], [2.7, 10.157, 18.62], [5.542, 5.28, 20.691], [4.457, 8.812, 24.607], [10.485, 4.426, 20.088], [1.65, 1.813, 24.55], [7.482, 1.839, 20.774], [10.454, 10.053, 20.075], [10.016, 8.627, 17.179], [1.715, 3.564, 20.491], [4.13, 10.563, 22.795], [9.379, 10.563, 22.798], [6.898, 8.812, 24.56], [0.328, 5.78, 13.812], [10.428, 5.548, 17.523], [9.139, 9.2, 15.606], [5.602, 8.751, 20.83], [10.019, 10.49, 14.99], [7.425, 9.71, 15.89], [1.129, 2.73, 17.716], [7.466, 1.719, 17.493], [8.075, 9.81, 12.019], [9.368, 3.739, 14.299], [1.188, 8.471, 13.858], [1.769, 7.047, 11.647], [8.602, 4.722, 15.536], [0.441, 7.288, 12.934], [4.768, 3.396, 16.929], [6.374, 3.061, 11.45], [9.629, 5.693, 19.163], [3.327, 3.549, 15.65], [7.707, 9.932, 18.67], [4.757, 9.063, 17.122], [9.789, 2.92, 17.083], [2.33, 8.543, 16.372], [3.735, 3.134, 11.185], [2.149, 4.564, 14.817], [8.613, 2.262, 14.634], [8.687, 4.052, 12.577], [8.044, 3.301, 17.06], [9.226, 7.888, 14.466]]}, "run_times": ["melt and quench of 2 cells with the learned potential PET-MAD, 64 runs (172 atoms): 2,129 to 6,232 s each on 4 vCPUs (AMD EPYC, Intel Xeon).", "r²SCAN relaxation, 128 runs (172 atoms): 163 to 1,168 s each on 16 vCPUs (AMD EPYC, Intel Xeon).", "HSE06 single point, 4 runs (172 atoms): 788 to 1,011 s each on 16 vCPUs (AMD EPYC)."]}